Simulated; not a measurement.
{"formula": "AgZn3GaS5", "space_group": "P1", "property": "surface energy and band edges", "of": {"face": "(0 1 -1)", "terminations": ["AgS, with Zn at 0.56 Å beneath it as cut", "ZnS, with ZnS at 0.55 Å and AgS at 0.86 Å beneath it as cut"]}, "method": {"name": "r²SCAN on a slab", "program": "dft"}, "notes": ["The cut breaks 5.7 Zn–S (2.33 to 2.38 Å), 2.3 Ag–S (2.54 to 2.55 Å) and 1.1 Ga–S (2.29 Å) bonds per nm², for the two new faces together.", "The slab's two sides differ, so its energy and stress are their means, and any pair of numbers is in the order of the terminations.", "The slab is bare and stoichiometric. A learned potential (PET-OMat) chose its cut.", "The remaining notes are on the crystal's structure and ground state.", "r²SCAN puts Cu's and Ag's filled d levels too high, so such a compound's gap is typically 0.6 to 1.1 eV too narrow, and can close."], "caution": "Some of these results are doubtful; see the notes after them.", "structure": {"cell": {"a": 6.339, "b": 6.667, "c": 10.193, "alpha": 70.97, "beta": 90, "gamma": 89.96}, "sites": [["Ag", "1a", 0, 0, 0], ["Ag", "1a", 0.4981, 0.1329, 0.4015], ["Zn", "1a", 0.0056, 0.7866, 0.407], ["Zn", "1a", 0.0064, 0.4077, 0.1982], ["Zn", "1a", 0.497, 0.3434, 0.9973], ["Zn", "1a", 0.5087, 0.9243, 0.8072], ["Zn", "1a", 0.512, 0.5241, 0.6027], ["Zn", "1a", 1.0029, 0.596, 0.8029], ["Ga", "1a", 0.0052, 0.1915, 0.6002], ["Ga", "1a", 0.5057, 0.7268, 0.2027], ["S", "1a", 0.1007, 0.1283, 0.4016], ["S", "1a", 0.1356, 0.5154, 0.6051], ["S", "1a", 0.1349, 0.3567, 1.0011], ["S", "1a", 0.1393, 0.9303, 0.784], ["S", "1a", 0.1457, 0.7206, 0.2161], ["S", "1a", 0.6025, 0.9985, 0.0085], ["S", "1a", 0.6338, 0.6, 0.7976], ["S", "1a", 0.6369, 0.7737, 0.4], ["S", "1a", 0.6377, 0.4181, 0.1877], ["S", "1a", 0.6456, 0.1926, 0.6179]], "relaxed_in": "r²SCAN", "starting_structure": "a calculated one from the Materials Project", "slab": {"atoms": 100, "thickness_A": 23.1, "surface_cell": {"a": 6.34, "b": 13.88, "gamma": 90.0}}}, "values": {"mean_surface_energy_J_per_m2": null, "ionisation_energy_eV": null, "electron_affinity_eV": null}, "ground_state": {"method": "r²SCAN", "program": "dft", "energy_above_hull_meV_per_atom": 13, "magnetic_order": "none"}, "notes_on_the_results": {"notes": ["As cut, the slab has an electric field inside, from a polar cut or from charge that passes between its sides, and it wasn't relaxed. Another termination of this face needn't have one. Such a field tilts a slab's levels, and makes its energy depend on its thickness. So its figures are unreliable, and none is given as a value."], "on_the_method": {"known_error": "None applies, since it gives no value."}}, "run_times": {"this_property": ["The learned potential PET-OMat, first guess at the structure, which DFT may not use (20 atoms): 10 s on 4 vCPUs (AMD EPYC).", "The learned potential PET-OMat, screening and relaxations of candidate slabs, 6 runs (at most 128 atoms): from 86 s (1 face) to 9.2 min (19 faces) on 16 vCPUs, summing to 21 min.", "r²SCAN single point, 27 runs: from 15 s (20 atoms, 64 k-points) to 13 min (100 atoms, 36 k-points, cell with vacuum) on 16 vCPUs (AMD EPYC), summing to 81 min.", "r²SCAN single point, 4 runs (20 atoms): from 20 s (32 k-points) to 39 s (48 k-points) on 4 vCPUs, summing to 1.8 min.", "r²SCAN relaxation in a fixed cell, 2 runs (3 k-points, cell with vacuum, 5 steps): 58 s (80 atoms) and 99 s (120 atoms) on 16 vCPUs (AMD EPYC).", "r²SCAN single point with band energies (120 atoms, 8 k-points, bands at 11 k-points, cell with vacuum): 6.6 min on 16 vCPUs (AMD EPYC).", "r²SCAN single point with band energies, 2 runs (20 atoms, 24 k-points, bands at 1 k-point): 31 s each on 4 vCPUs (AMD EPYC).", "HSE06 single point (20 atoms, 24 k-points): 31 s on 16 vCPUs (AMD EPYC).", "HSE06 single point (80 atoms, 2 k-points, cell with vacuum): 26 min on 16 vCPUs (AMD EPYC).", "Together these used 37 vCPU-hours.", "These runs were for 11 cuts of its faces together."]}}